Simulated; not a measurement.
{"material": "amorphous SiO₂/largely crystalline HfO₂ with an oxide layer of 50% Be and 50% Mg, at 10.9×10¹⁴ cations/cm²", "family": "thinner and thicker dipole layers between amorphous silica and largely crystalline hafnia", "design": {"dopant": "Be", "codopant": "Mg", "share": 50, "cations": 12}, "added_cations_1e14_per_cm2": {"Be": 5.44, "Mg": 5.44}, "method": "Learned potentials made this structure. NEP89 quenched the two films, and PET-MAD relaxed them, and then, with every mass set to 25 u, melted the middle of the stack at 5000 K, held it at 3200 K for 4.5 ps, cooled it to 1400 K in 9 ps and then to 100 K, and relaxed it. r²SCAN at 500 eV (PAW, Γ point, dipole correction) then relaxed it for up to 12 steps, towards 0.12 eV/Å. Atoms tagged 0 stayed where the potentials put them, and those tagged 2 moved as one body. The undoped stacks' and crystalline oxides' values were calculated beforehand in the DFT code, with the same PAW files. A threshold shift is the vacuum step of a blank, which is the same stack with a layer of HfO₂, less this stack's. The blank's layer has as many cations as this one. What HSE06 adds to the blank is taken from a blank with eight. No cell was tested for whether bonds still join the silica to the hafnia.", "check_against_measurements": "At this dose the method failed its check. With La, Al and Y, mean shifts from the blank were 0.37 V off, where predicting no shift gives 0.29, though the three came out in the measured order. From the stack with no layer, which wasn't the check's zero, they were 0.20 V off. The measured values were interpolated or scaled from other doses, and the other elements and quantities are unchecked at this one. No measured shift was compared for Be. Measured with Mg alone, in other stacks: −0.2 V (Ritzenthaler et al., ICICDT 2015) and −0.5 V (Sato et al., VLSI Symposium 2008), both at unknown doses.", "limits": "There is no silicon channel, gate metal or fixed charge, and the layer was put at the interface by hand. The potentials have no explicit long-range electrostatics. PET-MAD's energies favour large dipoles more than r²SCAN's do, so it probably exaggerates differences between layers. The slab's free faces can set its gap. The melt's height is fixed by an assumed volume for each oxide, which the added thickness mostly repeats.", "note": "This is one small glass. Its step scatters from glass to glass by 0.6 to 1.2 V, depending on the layer, so only the mean of many is a prediction. A state's shares are as the DFT code divides it among the atoms, and another division would give other shares.", "zero_of_the_shifts": "The blank only adds HfO₂ to HfO₂, which should shift nothing, yet its vacuum step lies 0.41 ± 0.05 V from that of the stack with no layer, for an unknown cause. So the zero of these shifts is unsure by about that much, and those from the blank were mostly more negative than the measured ones. This layer's mean shift is negative from the blank and positive from the stack with no layer, so the calculation doesn't show which way it moves a threshold.", "threshold_shift_of_all_cells_V": {"mean": -0.399, "standard_error": 0.084, "cells": 128, "mean_from_the_stack_with_no_layer": 0.011}, "r2SCAN": {"vacuum_step_hafnia_less_silica_eV": -2.191, "slab_gap_eV": 3.603, "highest_filled_state_shares": {"Si": 0.05, "O": 0.94, "Hf": 0.0, "Mg": 0.01, "Be": 0.0}, "lowest_empty_state_shares": {"Si": 0.0, "O": 0.4, "Hf": 0.6, "Mg": 0.0, "Be": 0.0}, "threshold_shift_V": 0.255, "largest_force_left_eV_per_angstrom": 0.097, "dopants": {"Be": {"effective_coordination_number": 3.32, "oxygen_bond_angstrom": 1.606, "share_of_its_oxygens_on_Si": 0.35, "share_of_its_oxygens_on_Hf": 0.59}, "Mg": {"effective_coordination_number": 4.27, "oxygen_bond_angstrom": 2.022, "share_of_its_oxygens_on_Si": 0.59, "share_of_its_oxygens_on_Hf": 0.45}}, "Si_O_Si_bridges": 39, "oxygens_on_one_Si": 18, "O_O_bonds": 0}, "structure_from_the_learned_potentials": {"cell_angstrom": [10.5, 10.5, 29.0], "elements": "Si O Si Si Si O O Si O O Si O O O O O Si O Si O O O O Si O Si Si O O O O Si O O O Si Si Si O O O Si Si Si Si O Si O O O O O O Si O O Si O O O O O O O O O Si O O Si O O Hf Hf O O O O Hf O Hf O O O O O O O Hf O O O O Hf Hf O O O Hf Hf O O Hf Hf O O O Hf O O O O O O O Hf Hf O Hf O O O O O O O O Hf O Hf O Hf Hf O O Hf O Hf O Hf O Hf Hf O Mg O O Be Mg O O Be Mg Be O Be Mg O O O O O Be O Mg Mg O Be", "tags": "000101000001100001110101011000110100001110110110101011000011010011101011212221211122111211212222122122212211221122212211112211121211211221221111111111111111111111111111", "positions_angstrom": [[4.517, 4.554, 6.45], [3.075, 4.313, 7.143], [4.161, 9.939, 6.467], [5.923, 7.325, 11.059], [8.043, 7.101, 6.533], [4.128, 0.623, 10.544], [4.951, 3.144, 5.794], [3.866, 0.668, 8.948], [1.1, 3.578, 8.81], [8.564, 9.489, 8.899], [5.426, 1.963, 6.811], [8.166, 0.336, 11.178], [6.806, 9.695, 13.31], [9.339, 2.092, 8.538], [1.422, 2.11, 6.703], [8.844, 5.83, 5.936], [1.598, 0.598, 7.284], [9.245, 8.5, 11.293], [3.724, 0.803, 12.126], [6.667, 8.665, 10.429], [9.036, 8.365, 6.595], [3.282, 3.158, 15.031], [6.899, 2.22, 7.376], [9.625, 7.182, 12.238], [2.257, 0.732, 8.762], [6.97, 4.53, 14.487], [8.11, 9.373, 10.418], [7.51, 6.721, 8.03], [4.508, 1.939, 8.164], [8.569, 0.456, 6.641], [2.53, 7.747, 13.65], [1.737, 6.276, 13.52], [5.689, 4.797, 7.557], [5.014, 7.822, 14.017], [2.621, 10.382, 6.248], [6.006, 6.187, 8.329], [9.541, 4.578, 6.652], [8.461, 1.982, 7.157], [4.371, 7.766, 11.458], [5.763, 6.18, 9.904], [8.964, 10.121, 15.124], [9.264, 9.726, 7.431], [3.932, 4.518, 14.436], [0.188, 4.023, 18.786], [1.624, 3.633, 7.257], [7.688, 1.575, 13.356], [6.308, 0.664, 13.692], [5.227, 0.574, 5.996], [6.737, 6.81, 12.288], [0.638, 4.596, 6.393], [10.056, 2.022, 14.567], [5.017, 7.252, 7.608], [4.039, 5.545, 15.701], [3.941, 8.259, 12.921], [9.304, 4.631, 8.285], [4.519, 5.859, 5.459], [5.155, 7.275, 5.982], [0.322, 10.137, 7.476], [9.194, 7.93, 13.695], [9.85, 3.656, 10.785], [6.736, 7.377, 5.598], [2.976, 5.202, 13.259], [4.384, 8.617, 5.561], [4.37, 9.854, 8.107], [0.688, 6.72, 12.316], [7.461, 3.209, 11.226], [8.585, 4.252, 11.709], [8.979, 3.137, 6.135], [3.566, 9.837, 12.902], [10.008, 3.449, 9.17], [5.476, 4.158, 13.928], [8.926, 5.837, 11.654], [3.672, 2.892, 22.021], [1.942, 6.392, 19.47], [8.916, 1.482, 21.535], [3.675, 1.52, 23.495], [1.925, 4.01, 21.719], [3.68, 2.615, 19.872], [0.174, 2.896, 22.016], [7.52, 5.331, 19.087], [5.494, 1.15, 19.39], [3.534, 7.819, 19.912], [5.421, 1.482, 21.535], [3.67, 6.78, 23.466], [0.313, 2.704, 19.766], [8.543, 9.598, 18.196], [6.89, 8.412, 15.902], [1.928, 9.267, 21.707], [5.606, 6.087, 19.404], [1.926, 7.518, 17.851], [7.173, 4.341, 23.539], [0.005, 5.346, 19.756], [3.67, 4.338, 23.541], [0.176, 8.15, 21.987], [5.421, 5.488, 23.105], [8.921, 4.007, 21.724], [7.17, 0.042, 20.059], [3.679, 9.576, 23.525], [8.926, 0.226, 23.113], [0.189, 9.108, 17.941], [5.421, 4.008, 21.729], [0.175, 4.341, 23.534], [7.176, 8.147, 21.991], [3.616, 3.652, 18.151], [0.172, 6.78, 23.459], [5.418, 6.735, 21.513], [4.971, 2.085, 17.624], [7.363, 3.541, 17.803], [5.43, 9.265, 21.71], [1.925, 6.74, 21.509], [0.95, 5.801, 14.797], [5.842, 9.872, 18.112], [7.17, 1.522, 23.496], [0.177, 9.578, 23.525], [0.175, 1.521, 23.486], [8.97, 6.726, 19.354], [3.677, 8.148, 21.989], [7.17, 6.781, 23.467], [5.209, 7.173, 15.913], [3.799, 0.051, 19.616], [7.155, 2.636, 19.753], [9.4, 3.836, 17.855], [8.917, 6.737, 21.51], [7.18, 9.577, 23.53], [7.502, 3.454, 15.628], [3.67, 5.274, 19.479], [2.07, 10.057, 17.927], [1.924, 5.488, 23.098], [7.827, 1.505, 17.617], [7.17, 2.894, 22.022], [0.135, 0.114, 19.527], [7.268, 10.181, 16.538], [8.923, 5.488, 23.1], [0.19, 7.955, 19.849], [7.173, 7.836, 19.794], [5.428, 0.226, 23.114], [1.929, 1.484, 21.533], [8.791, 0.988, 19.389], [8.925, 9.265, 21.708], [1.928, 0.226, 23.111], [5.52, 4.514, 17.975], [1.98, 1.061, 19.455], [3.796, 8.924, 18.246], [5.17, 7.28, 17.947], [0.757, 6.637, 16.446], [2.219, 2.088, 17.74], [0.084, 0.56, 16.896], [7.128, 9.27, 19.11], [4.174, 1.559, 15.797], [6.902, 6.021, 15.061], [0.54, 8.581, 15.783], [7.653, 1.766, 11.657], [1.69, 2.139, 14.193], [9.753, 8.707, 14.983], [1.593, 4.614, 18.102], [8.643, 2.673, 14.284], [7.065, 7.774, 13.893], [2.47, 1.67, 12.5], [8.311, 4.121, 13.439], [3.858, 8.688, 16.234], [2.38, 0.683, 15.443], [5.133, 1.334, 12.823], [1.65, 0.852, 16.82], [9.708, 7.191, 17.586], [8.67, 10.169, 13.063], [2.347, 9.248, 15.109], [5.954, 0.749, 15.287], [9.916, 0.854, 15.572]]}, "structure_after_r2SCAN": {"cell_angstrom": [10.5, 10.5, 29.0], "elements": "Si O Si Si Si O O Si O O Si O O O O O Si O Si O O O O Si O Si Si O O O O Si O O O Si Si Si O O O Si Si Si Si O Si O O O O O O Si O O Si O O O O O O O O O Si O O Si O O Hf Hf O O O O Hf O Hf O O O O O O O Hf O O O O Hf Hf O O O Hf Hf O O Hf Hf O O O Hf O O O O O O O Hf Hf O Hf O O O O O O O O Hf O Hf O Hf Hf O O Hf O Hf O Hf O Hf Hf O Mg O O Be Mg O O Be Mg Be O Be Mg O O O O O Be O Mg Mg O Be", "tags": "000101000001100001110101011000110100001110110110101011000011010011101011212221211122111211212222122122212211221122212211112211121211211221221111111111111111111111111111", "positions_angstrom": [[4.517, 4.554, 6.45], [3.075, 4.313, 7.143], [4.161, 9.939, 6.467], [5.874, 7.275, 11.009], [8.043, 7.101, 6.533], [4.135, 0.59, 10.53], [4.951, 3.144, 5.794], [3.866, 0.668, 8.948], [1.1, 3.578, 8.81], [8.564, 9.489, 8.899], [5.426, 1.963, 6.811], [8.037, 0.354, 11.074], [6.754, 9.689, 13.196], [9.339, 2.092, 8.538], [1.422, 2.11, 6.703], [8.844, 5.83, 5.936], [1.598, 0.598, 7.284], [9.145, 8.542, 11.312], [3.598, 0.746, 12.065], [6.604, 8.614, 10.367], [9.036, 8.365, 6.595], [3.193, 3.09, 14.895], [6.899, 2.22, 7.376], [9.509, 7.131, 12.14], [2.257, 0.732, 8.762], [6.863, 4.495, 14.307], [8.021, 9.369, 10.374], [7.51, 6.721, 8.03], [4.508, 1.939, 8.164], [8.569, 0.456, 6.641], [2.439, 7.634, 13.505], [1.635, 6.174, 13.349], [5.689, 4.797, 7.557], [4.932, 7.806, 13.88], [2.621, 10.382, 6.248], [6.006, 6.187, 8.329], [9.541, 4.578, 6.652], [8.461, 1.982, 7.157], [4.305, 7.689, 11.345], [5.755, 6.103, 9.892], [8.898, 10.056, 14.96], [9.264, 9.726, 7.431], [3.827, 4.444, 14.266], [0.103, 3.939, 18.57], [1.624, 3.633, 7.257], [7.549, 1.601, 13.219], [6.217, 0.642, 13.587], [5.227, 0.574, 5.996], [6.678, 6.765, 12.247], [0.638, 4.596, 6.393], [9.926, 1.977, 14.437], [5.017, 7.252, 7.608], [3.924, 5.496, 15.509], [3.837, 8.189, 12.789], [9.304, 4.631, 8.285], [4.519, 5.859, 5.459], [5.155, 7.275, 5.982], [0.322, 10.137, 7.476], [9.1, 7.766, 13.638], [9.83, 3.624, 10.787], [6.736, 7.377, 5.598], [2.866, 5.095, 13.075], [4.384, 8.617, 5.561], [4.37, 9.854, 8.107], [0.572, 6.648, 12.174], [7.388, 3.218, 11.048], [8.497, 4.254, 11.571], [8.979, 3.137, 6.135], [3.417, 9.753, 12.774], [10.008, 3.449, 9.17], [5.373, 4.115, 13.747], [8.808, 5.842, 11.434], [3.598, 2.802, 21.806], [1.861, 6.292, 19.256], [8.841, 1.391, 21.32], [3.6, 1.43, 23.28], [1.851, 3.92, 21.504], [3.597, 2.529, 19.666], [0.099, 2.805, 21.801], [7.43, 5.239, 18.886], [5.427, 1.057, 19.191], [3.44, 7.718, 19.709], [5.347, 1.391, 21.32], [3.596, 6.69, 23.251], [0.227, 2.616, 19.545], [8.481, 9.514, 18.018], [6.807, 8.334, 15.762], [1.853, 9.177, 21.492], [5.508, 5.986, 19.2], [1.838, 7.412, 17.643], [7.099, 4.25, 23.324], [-0.081, 5.253, 19.548], [3.595, 4.248, 23.326], [0.102, 8.06, 21.772], [5.347, 5.398, 22.89], [8.847, 3.917, 21.509], [7.116, -0.034, 19.868], [3.604, 9.486, 23.31], [8.852, 0.135, 22.898], [0.108, 9.016, 17.767], [5.346, 3.918, 21.514], [0.101, 4.25, 23.319], [7.101, 8.056, 21.776], [3.536, 3.558, 17.935], [0.098, 6.69, 23.244], [5.344, 6.645, 21.298], [4.876, 1.98, 17.433], [7.282, 3.466, 17.606], [5.356, 9.174, 21.495], [1.851, 6.65, 21.294], [0.85, 5.675, 14.62], [5.781, 9.784, 17.946], [7.096, 1.432, 23.281], [0.103, 9.488, 23.31], [0.101, 1.431, 23.271], [8.875, 6.63, 19.143], [3.603, 8.057, 21.774], [7.096, 6.69, 23.252], [5.113, 7.098, 15.747], [3.724, -0.038, 19.421], [7.07, 2.555, 19.541], [9.315, 3.761, 17.638], [8.843, 6.646, 21.295], [7.105, 9.487, 23.315], [7.426, 3.388, 15.413], [3.589, 5.174, 19.268], [1.98, 9.964, 17.734], [1.85, 5.398, 22.883], [7.749, 1.431, 17.413], [7.096, 2.804, 21.807], [0.07, 0.015, 19.37], [7.192, 10.103, 16.38], [8.848, 5.398, 22.885], [0.109, 7.857, 19.638], [7.102, 7.758, 19.592], [5.354, 0.136, 22.899], [1.854, 1.394, 21.318], [8.743, 0.901, 19.18], [8.851, 9.175, 21.493], [1.854, 0.136, 22.896], [5.434, 4.429, 17.753], [1.91, 0.97, 19.252], [3.721, 8.85, 18.065], [5.072, 7.201, 17.771], [0.643, 6.546, 16.246], [2.155, 1.984, 17.532], [-0.024, 0.512, 16.766], [7.068, 9.197, 18.926], [4.052, 1.444, 15.622], [6.78, 5.953, 14.949], [0.452, 8.515, 15.622], [7.548, 1.785, 11.526], [1.55, 2.101, 14.064], [9.658, 8.632, 14.833], [1.512, 4.508, 17.896], [8.513, 2.665, 14.189], [7.002, 7.766, 13.807], [2.312, 1.589, 12.372], [8.212, 4.137, 13.276], [3.78, 8.657, 16.064], [2.238, 0.601, 15.255], [4.951, 1.289, 12.844], [1.543, 0.758, 16.643], [9.605, 7.101, 17.383], [8.618, 10.212, 12.929], [2.246, 9.168, 14.949], [5.89, 0.693, 15.185], [9.813, 0.802, 15.437]]}, "run_times": ["melt and quench of 2 cells with the learned potential PET-MAD, 64 runs (168 atoms): 2,767 to 6,503 s each on 4 vCPUs (AMD EPYC, Intel Xeon).", "r²SCAN relaxation, 128 runs (168 atoms): 121 to 727 s each on 16 vCPUs (AMD EPYC, Intel Xeon).", "HSE06 single point, 4 runs (168 atoms): 395 to 955 s each on 16 vCPUs (AMD EPYC, Intel Xeon)."]}